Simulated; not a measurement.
{"formula": "MnFe2Ge2", "space_group": "Pmma", "property": "surface energy and work function", "of": {"face": "(1 0 1)", "terminations": ["half a plane of Ge, with MnFe at 0.29 Å beneath it as cut", "half a plane of Ge, with Ge at 1.24 Å and Fe at 1.48 Å beneath it as cut"]}, "method": {"name": "r²SCAN on a slab", "program": "dft", "known_error": "In our r²SCAN tests on four faces of Fe and Ni, work functions were 0.25 to 1.0 eV too low, and Fe's mean surface energy matched measurement; other magnets' are untested."}, "notes": ["The slab was started in the crystal's magnetic order, and no other was tried at the face.", "The surface stress is rough: in our test on one face of a metal, it went from 0.8 to 1.9 N/m with the mesh and the thickness.", "The moments are sizes, for each element's outermost atoms, however deep those lie. Each is within a sphere whose radius is about 0.4 of its atom's shortest bond, so a change in that bond at the face changes the value by that alone.", "The cut leaves half of one plane on each side, and a face that ends in a whole plane can have very different values.", "The slab's two sides differ, so its energy and stress are their means, and any pair of numbers is in the order of the terminations.", "The slab is bare and stoichiometric. A learned potential (PET-OMat) chose its cut and starting positions, from which r²SCAN relaxed it, with its middle held. A reconstruction may have been missed, and no other thickness was tried.", "The remaining notes are on the crystal's structure and ground state.", "r²SCAN puts the magnetic metals Cr, Fe and Co too low in energy beside many of their compounds, so one that has been made can seem unstable, most of all where that element is among its competing phases.", "r²SCAN can give a metal moments that are too large, or that the real one lacks, and can choose the wrong order."], "caution": "The crystal's structure or ground state is in some doubt; see the notes after the results.", "values": {"mean_surface_energy_J_per_m2": 1.51, "work_function_eV": [4.26, 4.68], "mean_tensile_surface_stress_averaged_over_directions_N_per_m": 0.8, "outer_atoms_move_out_from_slab_middle_A": [{"Ge": -0.01}, {"Ge": -0.1}], "moment_within_spheres_of_topmost_atoms_μB": [{"Mn": 4.09, "Fe": 2.87}, {"Mn": 3.71, "Fe": {"least": 2.27, "greatest": 2.58}}], "their_moment_within_spheres_in_the_crystal_μB": [{"Mn": 3.51, "Fe": 2.61}, {"Mn": 3.51, "Fe": 2.34}]}, "structure": {"cell": {"a": 5.166, "b": 4.023, "c": 6.776}, "sites": [["Mn", "2a", 0, 0, 0], ["Fe", "2d", 0, 0.5, 0.5], ["Fe", "2f", 0.25, 0.5, 0.1817], ["Ge", "2e", 0.25, 0, 0.3779], ["Ge", "2f", 0.25, 0.5, 0.8206]], "relaxed_in": "r²SCAN", "starting_structure": "a calculated one from the Alexandria database", "slab": {"atoms": 60, "thickness_A": 12.3, "surface_cell": {"a": 8.05, "b": 8.52, "gamma": 90.0}}}, "ground_state": {"method": "r²SCAN", "program": "dft", "energy_above_hull_meV_per_atom": 65, "magnetic_order": "antiferromagnetic"}, "notes_on_the_results": {"notes": ["The cut breaks 19.0 Fe–Ge (2.45 to 2.59 Å), 8.8 Mn–Ge (2.66 to 2.87 Å), 5.8 Fe–Fe (2.51 to 2.58 Å), 5.8 Mn–Fe (2.63 to 2.75 Å) and 2.9 Mn–Mn (2.58 Å) bonds per nm², for the two new faces together.", "Another cut of this face gives 1.44 J/m², as the mean of its two sides.", "The remaining notes are on the crystal's structure and ground state.", "In its magnetic order, a distortion shifts atoms by up to 0.08 Å, which is averaged out in the structure that is given."]}, "run_times": {"this_property": ["The learned potential PET-OMat, first guess at the structure, which DFT may not use (20 atoms): 6 s on 4 vCPUs (AMD EPYC).", "The learned potential PET-OMat, screening and relaxations of candidate slabs, 3 runs (at most 96 atoms): from 64 s (1 face) to 3.2 min (10 faces) on 16 vCPUs (AMD EPYC), summing to 5.9 min.", "r²SCAN relaxation in a fixed cell, 2 runs (spin-polarised, cell with vacuum): 3.0 min (40 atoms, 35 k-points, 6 steps) and 8.9 min (60 atoms, 25 k-points, 5 steps) on 16 vCPUs (Intel Xeon).", "r²SCAN single point, 2 runs (spin-polarised): 6 s (20 atoms, 770 k-points) and 8 s (40 atoms, 77 k-points, cell with vacuum) on one H100 GPU.", "r²SCAN single point, 2 runs (spin-polarised): 72 s (20 atoms, 784 k-points) and 5.0 min (60 atoms, 49 k-points, cell with vacuum) on 16 vCPUs (AMD EPYC).", "r²SCAN relaxation in a fixed cell, 3 runs (60 atoms, spin-polarised, cell with vacuum): from 6.8 min (25 k-points, 5 steps) to 7.9 min (30 k-points, 6 steps) on 16 vCPUs (AMD EPYC), summing to 23 min.", "r²SCAN single point, 4 runs (spin-polarised): from 62 s (20 atoms, 728 k-points) to 6.7 min (60 atoms, 49 k-points, cell with vacuum) on 16 vCPUs (AMD EPYC), summing to 18 min.", "Together these used 17 vCPU-hours and 14 s of an H100.", "These runs were for 5 cuts of its faces together."]}}